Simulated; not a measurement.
{"series": "Selective deposition: HfCpCl₃ [trichloro(cyclopentadienyl)hafnium], after each inhibitor, on two surfaces. The first is bare Ru(0001), and the second is amorphous HfO₂ with 6.7 OH per nm²", "what_changes": "the inhibitor", "about": "These values are gathered from the members' own records, and the series may have further members that aren't given here. A pair of members is compared in the methods that have both. The methods disagree on it if two put it in opposite orders, each by more than any stated margin, and it's otherwise too close to tell if one is within that margin. Signs are counted likewise. A percentage is null where the mean size is within the margin. Agreement between methods doesn't show that they're right.", "quantities": [{"quantity": "the inhibitor's binding energy on the first clean surface less that on the second, in eV, which is negative where the first binds it more strongly", "methods_and_checks": ["Plane-wave PAW DFT, on periodic slabs. Learned potentials quenched any glass and proposed the poses and paths, and r²SCAN+rVV10 refined the lowest, so it gives the structures, bond lengths and charges. The other functionals' energies are single points on those structures, with hybrids only where the slab has a gap. A lower pose or path may exist, and only a few sorts of first reaction were searched. This method's transition states missed our check against measurements: r²SCAN+rVV10 put 18 of 19, mostly of small molecules on silicon and metals, lower against the gas than experiments do, and was off by 0.38 eV on average (76% of their mean size, or 3.7 decades in a rate at 250 °C), and rev-vdW-DF2 by 0.30 eV (59%). A second check judged r²SCAN+rVV10's mean errors by pass marks that we fixed beforehand. Its measurements are mostly of small molecules, and its desorptions mostly of weakly bound ones, near 200 K. The 55 free-energy barriers to desorption from metals were 22% off, mostly too high, which passes, but is no better than guessing one value for all (rev-vdW-DF2 was 30% off, mostly too low, and misses). Without Au and Ag r²SCAN+rVV10's error is 32%, which would miss. The 31 on bare oxides and graphite were 18% off, which passes (rev-vdW-DF2 was 29% off, and misses). The 20 prefactors of desorption were 1.5 decades off, mostly too high, which only just passes, but is no better than guessing one value for all. The 16 free-energy barriers to a first reaction on metals were 26% off, mostly too low, which misses (rev-vdW-DF2 was 26% off, mostly too low, and misses). The 14 free-energy barriers to a layer's decomposition on metals were 51% off, mostly too high, which misses, and is no better than guessing one value for all (rev-vdW-DF2 was 50% off, and misses). The worst was four times too high, in a perfect layer that left its fragments no free site, and 3 more layers gave no value. The 10 chances that a precursor reacts at a collision were 4.2 decades off, too high in 8, which misses, and is no better than guessing one value for all (rev-vdW-DF2 was 4.0 decades off, too high in 8, and misses). About half of those references are our estimates from the dose that saturates a face, whereas the calculation is for its best site. The 12 chances that H₂ or CH₄ reacts at a collision with a metal were 1.6 decades off, too high in 12, which passes (rev-vdW-DF2 was 1.0 decades off, too high in 10, and passes). The 43 full layers' densities were 27% off, which misses. On metals the outcome was right for 42 of 43 molecules that react on heating, and 18 of 27 that leave whole, which misses. Another 5 of its slowest cases hadn't ended. No rate was checked for a precursor of Mo, Ru or Hf, on a native oxide, or for any precursor on a layer. These are calculated steps on ideal slabs, and no forecast of whether or where a film grows, even where the methods agree. A rule that we built on such steps called 22 of 50 published cases of selective deposition rightly (44%), where always saying “no selectivity” gets 25."], "members": [{"member": "AcOH [acetic acid]", "r²SCAN+rVV10": 0.22, "rev-vdW-DF2": 0.22, "optB88-vdW": 0.34}, {"member": "BuSH [butanethiol]", "r²SCAN+rVV10": -0.98, "rev-vdW-DF2": -0.82, "optB88-vdW": -0.54}, {"member": "Hacac [acetylacetone (enol)]", "r²SCAN+rVV10": -0.76, "rev-vdW-DF2": -0.5, "optB88-vdW": -0.07}, {"member": "SiMe₂(NMe₂)₂ [bis(dimethylamino)dimethylsilane]", "r²SCAN+rVV10": -0.84, "rev-vdW-DF2": -0.67, "optB88-vdW": -0.39}, {"member": "SiMe₃(NMe₂) [(dimethylamino)trimethylsilane]", "r²SCAN+rVV10": -0.28, "rev-vdW-DF2": -0.22, "optB88-vdW": 0.03}, {"member": "aniline", "r²SCAN+rVV10": -2.08, "rev-vdW-DF2": -1.85, "optB88-vdW": -1.33}], "agreement": {"margin": 0.05, "all methods": {"on_each_member's_sign": {"agree": 5, "disagree": 0, "too_close_to_tell": 1}, "on_each_pair's_order": {"agree": 15, "disagree": 0}}, "rev-vdW-DF2 against r²SCAN+rVV10": {"on_each_member's_sign": {"agree": 6, "disagree": 0}, "on_each_pair's_order": {"agree": 15, "disagree": 0}, "mean_difference": 0.147, "mean_absolute_difference_as_percent_of_the_mean_size": 17.1, "mean_absolute_difference_in_changes_between_members_as_percent_of_their_mean_size": 13.3}, "optB88-vdW against r²SCAN+rVV10": {"on_each_member's_sign": {"agree": 5, "disagree": 0, "too_close_to_tell": 1}, "on_each_pair's_order": {"agree": 15, "disagree": 0}, "mean_difference": 0.46, "mean_absolute_difference_as_percent_of_the_mean_size": 53.5, "mean_absolute_difference_in_changes_between_members_as_percent_of_their_mean_size": 31.4}}}]}